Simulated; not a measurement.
{"formula": "Nb3Mn2Fe", "space_group": "P4/mmm", "property": "magnetic moments under pressure", "method": {"name": "r²SCAN, from cells of slightly less and more volume with the shape and atoms relaxed, at 0 K", "program": "dft", "known_error": "In our tests of r²SCAN on three strongly magnetic metals, the net moment's fall with pressure was within 12% of the measured one in two of them, but three times too small in YFe₂, and in 29 crystals whose d ln m/d ln V was 1 or more, another meta-GGA found no magnetic order in half, and typically differed by a factor of two in the rest."}, "notes": ["The remaining notes are on the crystal's structure and ground state.", "r²SCAN puts the magnetic metals Cr, Fe and Co too low in energy beside many of their compounds, so one that has been made can seem unstable, most of all where that element is among its competing phases.", "r²SCAN can give a metal moments that are too large, or that the real one lacks, and can choose the wrong order."], "structure": {"cell": {"a": 3.055, "c": 9.197}, "sites": [["Nb", "1a", 0, 0, 0], ["Nb", "2g", 0, 0, 0.3314], ["Mn", "2h", 0.5, 0.5, 0.1657], ["Fe", "1d", 0.5, 0.5, 0.5]], "relaxed_in": "r²SCAN", "starting_structure": "a calculated one from the Alexandria database"}, "values": {"log_moment_slope_with_log_volume": 2.41, "hydrostatic_bulk_modulus_GPa": 211}, "ground_state": {"method": "r²SCAN", "program": "dft", "energy_above_hull_meV_per_atom": 81, "magnetic_order": "ferromagnetic"}, "notes_on_the_results": {"notes": ["With 2% less and more volume (steps of 0.02 in ln V), and the shape and atoms relaxed, in the same magnetic order, the pressure changes by +4.42 and −4.04 GPa, which is a bulk modulus of 211 GPa. Each 1% of volume changes a by 0.31% and c by 0.39%.", "The integral of the spin density's size, which is 0.44 μB per atom, changes by −4.66% when squeezed and by +4.97% when stretched, so d ln m/d ln V is 2.41. The net moment changes by −0.047 and +0.050 μB per formula unit."]}, "run_times": {"this_property": ["r²SCAN relaxation in a fixed cell, 5 runs (6 atoms, 1,014 k-points, spin-polarised): from 7 s (1 step) to 17 s (3 steps) on 16 vCPUs (AMD EPYC), summing to 55 s."]}}